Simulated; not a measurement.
{"formula": "HfZr2Pt", "space_group": "Imm2", "property": "relaxed structure and formation energy", "method": {"name": "r²SCAN", "program": "dft", "known_error": "On alloys and other crystals with few anions or none in our tests, it missed measured formation enthalpies by 0.05 eV per atom and volumes by 1.5% on average. Its competing phases and elements may have used any of our builds. Put on one zero, their energies agreed within 0.13 meV per atom in nine of ten, but about one magnetic run in fifty ended in another state."}, "notes": ["A learned potential took the relaxation's first steps, and DFT finished it. No distortion of lower symmetry was looked for, except any that an order of spins or orbitals brings, so the crystal may be unstable against one.", "The values with spin–orbit coupling rest on a further run, with no atom moved. All the others leave it out.", "The hull is built from a list of measured and predicted phases of these elements, in the same method. Most of those were relaxed by a learned potential and then loosely by DFT, which in a few left the potential's cell as it was.", "In our tests the cohesive energies of 22 transition metals missed by 0.4 eV per atom on average, and a compound carries its elements' errors in proportion.", "The states at the Fermi level are averaged over about 0.1 eV.", "A label such as Zr1 counts that element's sites, in the structure's order.", "The formation energy is relative to hcp Hf, ω-Zr (lower in r²SCAN than its usual form) and fcc Pt.", "Our list of phases has no other structure of this formula, so none was compared."], "values": {"formation_energy_eV_per_atom": -0.511, "energy_above_hull_meV_per_atom": 125, "cohesive_energy_eV_per_atom": 6.37, "band_gap_eV": 0.0, "states_at_fermi_level_per_eV_per_atom": 1.01, "unenhanced_sommerfeld_coefficient_mJ_per_K2_per_mol_of_atoms": 2.38, "density_g_per_cm3": 11.46, "volume_Å3_per_atom": 20.14, "magnetic_order": "none", "formation_energy_with_spin_orbit_eV_per_atom": -0.51, "band_gap_with_spin_orbit_eV": 0.0, "states_at_fermi_level_with_spin_orbit_per_eV_per_atom": 1.02, "dimensions_of_bonding": 3, "is_polar": true, "nearest_neighbours_Å": {"Hf–Pt": 2.87, "Zr–Pt": 2.92}, "neighbours": {"Hf": "2 Pt at 2.87 Å, 8 Zr (4 at 2.94, 2 at 3.15 and 2 at 3.27 Å) and 2 Hf at 3.52 Å", "Zr1": "4 Pt (2 at 2.92 and 2 at 3.47 Å), 4 Hf at 2.94 Å and 6 Zr (2 at 3.11, 2 at 3.30 and 2 at 3.52 Å)", "Zr2": "4 Pt at 2.93 Å, 6 Zr (2 at 3.11, 2 at 3.30 and 2 at 3.52 Å) and 4 Hf (2 at 3.15 and 2 at 3.27 Å)", "Pt": "2 Hf at 2.87 Å and 8 Zr (2 at 2.92, 4 at 2.93 and 2 at 3.47 Å)"}, "shortest_distances_of_other_pairs_Å": {"Pt–Pt": 3.52}, "lowest_mixture_of_other_formulas": [{"formula": "HfZrPt", "space_group": "Pnma", "share_of_atoms": 0.562, "formation_energy_eV_per_atom": -0.842, "structure_is_by_analogy": true}, {"formula": "Zr3Pt", "space_group": "I-42m", "share_of_atoms": 0.25, "formation_energy_eV_per_atom": -0.63, "structure_is_from": "our own calculations"}, {"formula": "HfZr2", "space_group": "P6/mmm", "share_of_atoms": 0.188, "formation_energy_eV_per_atom": -0.03, "structure_is_from": "OQMD"}], "energy_above_that_mixture_meV_per_atom": 125}, "structure": {"cell": {"a": 3.516, "b": 4.687, "c": 9.778}, "sites": [["Hf", "2a", 0, 0, 0], ["Zr", "2a", 0, 0, 0.4708], ["Zr", "2b", 0, 0.5, 0.2331], ["Pt", "2b", 0, 0.5, 0.7322]], "relaxed_in": "r²SCAN", "before_relaxation": {"source": "a calculated one from the Alexandria database", "space_group": "Imm2", "cell": {"a": 3.513, "b": 4.734, "c": 9.789}, "sites": [["Hf", "2a", 0, 0, 0], ["Zr", "2a", 0, 0, 0.4721], ["Zr", "2b", 0, 0.5, 0.2343], ["Pt", "2b", 0, 0.5, 0.7321]]}}, "notes_on_the_results": {"notes": ["No lower state came from starting with parallel or opposed spins."]}, "run_times": {"relaxation_and_ground_state": ["The learned potential PET-MAD, first guess at the structure, which DFT may not use (4 atoms): 14 s on 4 vCPUs (AMD EPYC).", "r²SCAN single point, 15 runs: from 9 s (4 atoms, 432 k-points, light settings) to 55 s (8 atoms, 216 k-points, spin-polarised, light settings) on 4 vCPUs (Intel Xeon), summing to 5.3 min.", "r²SCAN single point, 2 runs (8 atoms, 240 k-points, spin-polarised, light settings): 18 to 24 s each on 16 vCPUs (Intel Xeon).", "r²SCAN relaxation (4 atoms, 480 k-points, 9 steps): 30 s on 4 vCPUs (Intel Xeon).", "r²SCAN relaxation (4 atoms, 2,880 k-points, 6 steps): 28 s on 16 vCPUs (Intel Xeon).", "r²SCAN single point with band energies (4 atoms, 560 k-points, bands at 408 k-points): 38 s on 4 vCPUs (Intel Xeon).", "r²SCAN single point with density of states (4 atoms, 2,000 k-points): 48 s on 4 vCPUs (Intel Xeon).", "r²SCAN+SOC single point with density of states (4 atoms, 2,000 k-points): 60 s on 16 vCPUs (Intel Xeon).", "Together these used 65 vCPU-minutes."]}}